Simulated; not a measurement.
{"formula": "BaMn(PO4)2", "space_group": "C2/m", "property": "phonon spectrum", "method": {"name": "harmonic phonons by finite displacements in r²SCAN+U", "program": "The DFT code for the forces and phonopy 4.13 for the interpolation, with our own scripts for the force constants and sums", "known_error": "In our tests of r²SCAN on magnetic insulators, mostly with a U, the highest optical frequency at Γ, without any longitudinal shift, was typically 1% from the measured one and at worst 35% (17 crystals), and the entropy, which lacks the spins' part, up to 22% too low (4)."}, "notes": ["The force constants are from frozen waves at 8 distinct wavevectors, on a superlattice that is at least 9 Å across.", "Its magnetic state has less symmetry than its space group, as has any distortion that comes with it, which can split modes, and where it makes two kinds of one named point, the softer is listed.", "The LO–TO splitting is from Born charges and ε∞ found by perturbation theory with PBEsol+U, on the crystal as relaxed in PBEsol+U, with a U of 3.9 eV on Mn, so the longitudinal modes and the highest frequency are less sure than the rest.", "The optical frequencies at Γ are without the shift of the longitudinal modes.", "The sums over the modes are given whether or not the crystal survives to each temperature, and leave out anharmonicity, thermal expansion and the spins' part.", "An instability between the calculated wavevectors could be missed, as could a weak one to a uniform strain.", "The Debye temperature is that of a Debye spectrum with the same mean frequency, and can lie far from the usual one, which rests on the sound waves.", "Wavevectors q are in the reciprocal axes of the conventional cell.", "The remaining notes are on the crystal's structure and ground state.", "In our tests on oxides, the gap in r²SCAN with a U missed measured ones by 0.5 eV on average, and was about as often too wide as too narrow.", "r²SCAN+U can choose the wrong magnetic order, or give one to a crystal that really has none."], "caution": "Some of these results are doubtful; see the notes after them.", "values": {"has_imaginary_modes": false, "highest_frequency_cm-1": 1183, "optical_frequencies_at_gamma_cm-1": [78, 83, 114, 147, 170, 188, 216, 219, 234, 252, 287, 349, 359, 371, 413, 434, 450, 482, 488, 516, 528, 545, 587, 640, 663, 900, 946, 951, 982, 1019, 1035, 1086, 1169], "highest_longitudinal_frequency_at_gamma_cm-1": 1171, "frequencies_at_zone_boundary_cm-1": {"q = (1, 0, 1/2)": [36, 97, 108, 126, 129, 132, 152, 186, 205, 214, 267, 271, 281, 304, 317, 325, 330, 377, 409, 421, 470, 493, 544, 546, 549, 590, 631, 707, 904, 951, 970, 988, 1015, 1098, 1102, 1163], "q = (0, 0, 1/2)": [50, 59, 60, 68, 107, 109, 126, 177, 192, 207, 227, 240, 260, 281, 351, 365, 366, 418, 432, 453, 480, 508, 519, 528, 543, 588, 639, 680, 900, 946, 956, 981, 1019, 1035, 1165, 1168], "q = (1/2, 1/2, 0)": [58, 68, 93, 118, 144, 154, 177, 194, 227, 248, 264, 275, 287, 301, 313, 328, 332, 392, 394, 437, 476, 493, 510, 554, 566, 594, 631, 672, 931, 943, 962, 1008, 1020, 1083, 1106, 1159], "q = (1, 0, 0)": [66, 79, 106, 111, 133, 137, 163, 194, 197, 205, 267, 271, 281, 304, 316, 331, 336, 368, 422, 423, 457, 491, 544, 546, 546, 589, 642, 702, 904, 951, 972, 988, 1014, 1092, 1104, 1171], "q = (1/2, 1/2, 1/2)": [67, 90, 92, 111, 134, 163, 184, 197, 213, 239, 273, 277, 288, 296, 313, 331, 331, 392, 394, 439, 475, 494, 510, 553, 554, 606, 632, 672, 932, 944, 962, 1006, 1021, 1072, 1104, 1162]}, "dispersion_cm-1": {"(ζ, 0, 0)": {"ζ = 0": [0, 0, 0, 83, 87, 114, 147, 170, 188, 216, 232, 234, 252, 287, 349, 371, 380, 427, 434, 450, 482, 496, 528, 541, 545, 587, 640, 663, 900, 946, 981, 982, 1035, 1074, 1145, 1169], "ζ = 1/2*": [39, 53, 84, 86, 111, 113, 149, 185, 191, 224, 242, 251, 259, 293, 331, 347, 373, 400, 416, 438, 488, 488, 521, 534, 546, 595, 650, 685, 901, 949, 967, 993, 1024, 1081, 1124, 1176], "ζ = 1": [66, 79, 106, 111, 133, 137, 163, 194, 197, 205, 267, 271, 281, 304, 316, 331, 336, 368, 422, 423, 457, 491, 544, 546, 546, 589, 642, 702, 904, 951, 972, 988, 1014, 1092, 1104, 1171]}, "(0, ζ, 0)": {"ζ = 0": [0, 0, 0, 78, 95, 114, 147, 174, 188, 216, 219, 234, 254, 287, 359, 371, 413, 415, 434, 467, 482, 488, 516, 528, 545, 587, 640, 663, 946, 951, 982, 1019, 1035, 1057, 1086, 1169], "ζ = 1/2*": [53, 80, 87, 112, 133, 187, 200, 204, 213, 224, 255, 278, 284, 303, 311, 315, 362, 387, 412, 423, 475, 479, 515, 551, 569, 594, 640, 668, 932, 937, 974, 1005, 1037, 1082, 1098, 1149], "ζ = 1": [66, 79, 106, 111, 133, 137, 163, 194, 197, 205, 267, 271, 281, 304, 316, 331, 336, 368, 422, 423, 457, 491, 544, 546, 546, 589, 642, 702, 904, 951, 972, 988, 1014, 1092, 1104, 1171]}, "(0, 0, ζ)": {"ζ = 0": [0, 0, 0, 78, 83, 114, 170, 185, 188, 216, 221, 234, 252, 287, 349, 364, 371, 413, 434, 450, 482, 506, 517, 528, 545, 587, 640, 676, 900, 946, 954, 982, 1019, 1035, 1153, 1169], "ζ = 1/4*": [34, 35, 62, 73, 74, 112, 160, 173, 193, 211, 225, 237, 256, 284, 350, 364, 369, 416, 433, 452, 481, 507, 518, 528, 544, 587, 639, 678, 900, 946, 955, 981, 1019, 1035, 1158, 1169], "ζ = 1/2": [50, 59, 60, 68, 107, 109, 126, 177, 192, 207, 227, 240, 260, 281, 351, 365, 366, 418, 432, 453, 480, 508, 519, 528, 543, 588, 639, 680, 900, 946, 956, 981, 1019, 1035, 1165, 1168]}}, "density_of_states": {"bin_width_cm-1": 100, "percent_of_modes": [9, 14, 16, 12, 11, 11, 6, 0, 0, 9, 7, 5]}, "mean_frequency_cm-1": 484, "mean_frequency_by_element_cm-1": {"Ba": 91, "Mn": 354, "P": 631, "O": 513}, "debye_temperature_of_the_mean_frequency_K": 929, "widest_gap_cm-1": 193, "branch_groups": [{"branches": 26, "range_cm-1": [0, 608], "kinetic_energy_percent": {"O": 65, "P": 12, "Ba": 12, "Mn": 11}}, {"branches": 2, "range_cm-1": [631, 707], "kinetic_energy_percent": {"O": 67, "P": 24}}, {"branches": 8, "range_cm-1": [900, 1183], "kinetic_energy_percent": {"O": 71, "P": 28}}], "zero_point_energy_meV_per_atom": 90.0, "vibrational_free_energy_meV_per_atom": {"50 K": 90, "100 K": 88, "200 K": 80, "298 K": 66, "600 K": -9, "1000 K": -160}, "vibrational_entropy_J_per_K_mol_atoms": {"50 K": 1.4, "100 K": 4.4, "200 K": 11.0, "298 K": 16.8, "600 K": 30.2, "1000 K": 41.8}, "isochoric_heat_capacity_J_per_K_mol_atoms": {"50 K": 2.7, "100 K": 6.6, "200 K": 12.6, "298 K": 16.3, "600 K": 21.6, "1000 K": 23.6}, "isochoric_specific_heat_at_298_K_J_per_g_K": 0.513, "mean_on_site_force_constant_N_per_m": {"Ba": 83, "Mn": 497, "P": 959, "O": 344}, "rms_displacement_along_one_axis_at_298_K_Å": null, "rms_displacement_along_one_axis_at_0_K_Å": null, "rms_displacement_by_axis_at_298_K_Å": null}, "structure": {"cell": {"a": 7.984, "b": 5.127, "c": 7.693, "beta": 95.08}, "sites": [["Ba", "2a", 0, 0, 0], ["Mn", "2c", 0, 0, 0.5], ["P", "4i", 0.3703, 0, 0.6955], ["O", "4i", 0.2313, 0, 0.5466], ["O", "4i", 0.3175, 0, 0.8798], ["O", "8j", 0.0172, 0.2546, 0.3227]], "relaxed_in": "r²SCAN+U (U = 1.7 eV on Mn)", "starting_structure": "a calculated one, made by putting other elements into a structure from the Materials Project or the Crystallography Open Database and relaxing it with the learned potential PET-OMat"}, "ground_state": {"method": "r²SCAN+U", "program": "dft", "energy_above_hull_meV_per_atom": 0, "magnetic_order": "antiferromagnetic"}, "notes_on_the_results": {"notes": ["No mode is imaginary at the wavevectors that were calculated. Between them the interpolation dips to 26i cm⁻¹ in a few modes, which is probably its own error. Calculated directly at q = (2/5, 0, −2/5), where it gave 24i, the lowest mode is 40 cm⁻¹. The interpolation dips at q = (1/4, 0, 0) too, where there is no direct result.", "The zone's boundary is listed only where a wave doubles the cell. The softest mode there has 69% of its kinetic energy on Ba and 30% on O, and moves the atoms mostly along b. Ba moves furthest.", "The displacements are unsettled and may be far off, and the sums at 50 to 200 K are less sure than the rest, since they rest on the longest waves, which the interpolation makes too soft.", "The forces are those of its calculated antiferromagnetic order at 0 K.", "The dispersion's lines are in the reciprocal axes of the conventional cell, and run from Γ up to the wave that doubles the primitive cell. A point with * is interpolated, which is least sure for the lowest branches, and can make a real mode imaginary. At ζ = 0 the longitudinal modes have their shift for that direction. On a superlattice under 10 Å across, a low mode with * can be off by half or more, as one was in our test of HfVGe. The moments make some equivalent directions unlike. Each line is only one of those, and its indices don't say which. Here the interpolation may well make the lowest modes too soft."]}, "run_times": {"this_property": ["r²SCAN+U single point, 197 runs (spin-polarised): from 9 s (24 atoms, 72 k-points) to 1.7 min (120 atoms, 18 k-points) on 16 vCPUs, summing to 1.7 h.", "PBEsol+U single point, 2 runs (24 atoms, spin-polarised): 10 s (45 k-points) and 21 s (128 k-points) on 16 vCPUs (AMD EPYC).", "PBEsol+U relaxation (24 atoms, 45 k-points, spin-polarised, 6 steps): 17 s on 16 vCPUs (AMD EPYC).", "PBEsol+U single point with band energies, 2 runs (24 atoms, 128 k-points, spin-polarised): 27 s (bands at 61 k-points) and 37 s (bands at 146 k-points) on 16 vCPUs (AMD EPYC).", "PBEsol+U DFPT permittivity and Born charges with their ground state (24 atoms, 54 k-points, further k-points of its own for the field's response, spin-polarised): 64 s on 16 vCPUs (AMD EPYC).", "phonopy, phonon spectrum and thermal properties from given force constants (12 atoms): 8 s on 4 vCPUs (AMD EPYC).", "phonopy, phonon density of states from given force constants (12 atoms): 5 s on 4 vCPUs (AMD EPYC).", "phonopy, phonon dispersion from given force constants (12 atoms): 2 s on 4 vCPUs (AMD EPYC).", "Together these used 28 vCPU-hours."]}}